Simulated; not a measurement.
{"formula": "Am2CrGa6", "space_group": "Fm-3m", "property": "plasma frequency and Fermi velocity", "method": {"name": "r²SCAN", "program": "The DFT code and BoltzTraP2 26.3.1", "known_error": "In our tests on 28 metals, its plasma frequencies missed the measured ones by 13% in the median and were mostly too high, most of all in the magnets Fe and FeSn, at 1.7 and 2.6 times the measured."}, "notes": ["BoltzTraP2 interpolated the bands from 286 irreducible k-points. The sums over the Fermi surface are at 300 K, without spin–orbit coupling. The plasma frequency is Drude's, unscreened. All electrons are taken to have one mean free path λ, which isn't calculated. Correlations that make electrons heavier are left out.", "In reality an actinide's 5f bands are much changed by spin–orbit coupling and by correlation, which are left out, so these figures are only a rough guide wherever those bands reach the Fermi level.", "These are the figures of the magnetic order that is given, and can change much with that order.", "The remaining notes are on the crystal's structure and ground state.", "Nearly all the compounds of Am from which the hull is built are copies of like elements' compounds, so a missing competing phase is likelier than usual.", "r²SCAN puts the magnetic metals Cr, Fe and Co too low in energy beside many of their compounds, so one that has been made can seem unstable, most of all where that element is among its competing phases.", "A partly filled 5f shell has several states in r²SCAN, and a calculation can end in one that is up to 0.1 eV per atom above the lowest, with another gap and another ranking of the magnetic orders. In our tests, r²SCAN's volumes for metals with moments on americium ran from 4 to 15% too large. In our tests against measurement, r²SCAN bound trivalent americium too weakly, by about 0.8 eV for each Am atom, and tetravalent by 0.4. So it can make americium divalent where it really isn't.", "The ground state's moments on americium are the spins alone, without the orbital moments that spin–orbit coupling brings. In trivalent americium, the usual kind, the orbital moment cancels the spin, so americium may really have no moment.", "DFT can miss strong correlation in the 5f bands of americium, so the real states at the Fermi level may be quite different.", "r²SCAN can give a metal moments that are too large, or that the real one lacks, and can choose the wrong order."], "structure": {"cell": {"a": 8.907}, "sites": [["Am", "8c", 0.25, 0.25, 0.25], ["Cr", "4a", 0, 0, 0], ["Ga", "24e", 0.2887, 0, 0]], "relaxed_in": "r²SCAN", "starting_structure": "a calculated one, made by putting other elements into a structure from the Materials Project or the Crystallography Open Database, with its cell estimated from like compounds, by learned potentials and a fit to DFT's volumes"}, "values": {"plasma_frequency_eV": 2.54, "rms_fermi_velocity_1e5_m_per_s": 3.48, "resistivity_times_mean_free_path_1e-16_ohm_m2": 29.5, "spin_polarisation_of_current_percent": -33}, "ground_state": {"method": "r²SCAN", "program": "dft", "energy_above_hull_meV_per_atom": 9, "magnetic_order": "ferrimagnetic"}, "notes_on_the_results": {"notes": ["The mean plasma frequency is 1.47 eV for the majority spin and 2.08 eV for the minority spin, which add in squares. In these sums the two spins have 0.25 and 0.15 states per eV and atom, with root-mean-square velocities of 2.53 and 4.69 × 10⁵ m/s. With one relaxation time, the current's spin polarisation is 33%, in favour of the minority spin.", "The remaining notes are on the crystal's structure and ground state.", "Spin–orbit coupling takes the ground state's density of states at the Fermi level from 0.42 to 0.51 per eV per atom."]}, "run_times": {"this_property": ["r²SCAN single point with band energies (9 atoms, 8×8×8 k-mesh, bands at 22 k-points, spin-polarised): 23 s on 4 vCPUs (AMD EPYC).", "r²SCAN single point with band energies, 6 runs (9 atoms, 8×8×8 k-mesh, spin-polarised): from 13 s (bands at 56 k-points) to 46 s (bands at 320 k-points) on 16 vCPUs, summing to 2.6 min.", "BoltzTraP2, band interpolation and Boltzmann transport, 4 runs (9 atoms, 12 bands): from 7 s (22 irreducible k-points) to 10 s (286 irreducible k-points) on 4 vCPUs (Intel Xeon), summing to 33 s.", "Together these used 46 vCPU-minutes."]}}